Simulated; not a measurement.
{"formula": "Cs2Ba2(CO3)3", "space_group": "I2_13", "property": "Bader charges", "method": {"name": "r²SCAN, with Bader's analysis of the density", "program": "our DFT code", "known_error": "In our tests on over 100 crystals, our DFT code's and VASP's mean charges of an element differed by 0.01 e in the median, and by about 0.3 e at most, in perchlorates, where our DFT code's match a calculation with all the electrons."}, "notes": ["A Bader charge is not an oxidation state: in a salt it's usually smaller, and in an alloy it also counts how the atoms share the space.", "Our own script averages the atoms' charges, and gives any maximum of the density on a bond between two like atoms of a non-metal or metalloid to those atoms.", "The remaining notes are on the crystal's structure and ground state.", "The gap in r²SCAN is typically 20 to 30% too narrow, by our tests."], "values": {"mean_charges_e": {"Cs": 0.89, "Ba": 1.68, "C": 2.31, "O": -1.34}, "mean_basin_volumes_Å3": {"Cs": 34.8, "Ba": 24.6, "C": 3.1, "O": 16.7}}, "structure": {"cell": {"a": 10.364}, "sites": [["Cs", "8a", 0.0594, 0.0594, 0.0594], ["Ba", "8a", 0.2902, 0.2902, 0.2902], ["C", "12b", 0.4103, 0, 0.25], ["O", "12b", 0.2851, 0, 0.25], ["O", "24c", 0.0283, 0.1065, 0.7672]], "relaxed_in": "r²SCAN", "starting_structure": "a calculated one from the Materials Project"}, "ground_state": {"method": "r²SCAN", "program": "our DFT code", "energy_above_hull_meV_per_atom": 0, "magnetic_order": "none"}, "run_times": {"this_property": ["Our DFT code, r²SCAN single point with Bader charges (32 atoms, 5×5×5 k-mesh): 19 s on 16 vCPUs (AMD EPYC)."]}}